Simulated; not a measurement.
{"formula": "AgCoS2", "space_group": "P6_3/mmc", "property": "band gap", "method": {"name": "HSE06, without phonons or spin–orbit coupling, but for the values that name the coupling", "program": "dft", "known_error": "In our tests on eight compounds of Cr, Fe, Co or Ni without moments, HSE06's gap was always wider than the measured one, by 0.5 to 2.3 eV, about as much as it lay above plain r²SCAN's."}, "notes": ["If this gap lies between the filled and the empty d levels of Co, HSE06 may overstate it, since in pyrite it sets such levels over 1 eV farther apart than GW does (Zhang and Jiang, 2021, Front. Chem. 9, 747972).", "HSE06's band edges were sought on its k-mesh, at points where the ground state's bands lie at or near their edges, and where its own levels pointed to a narrower gap. So a place that symmetry doesn't fix is usually taken from those bands, and is only rough.", "Coordinates of k are in the reciprocal axes of the conventional cell."], "values": {"band_gap_eV": 1.27, "gap_type": "indirect", "valence_top_at": "Γ", "conduction_bottom_at": "near k = (0.31, 0, 0)", "least_direct_gap_eV": 2.27, "least_direct_gap_at": "near k = (0.25, 0, 0)", "band_gap_with_spin_orbit_eV": 1.22}, "structure": {"cell": {"a": 3.348, "c": 14.136}, "sites": [["Ag", "2c", "1/3", "2/3", 0.25], ["Co", "2a", 0, 0, 0], ["S", "4f", "1/3", "2/3", 0.0813]], "relaxed_in": "r²SCAN", "starting_structure": "a calculated one from the Alexandria database"}, "ground_state": {"method": "r²SCAN", "program": "dft", "energy_above_hull_meV_per_atom": 0, "band_gap_eV": 0.62, "magnetic_order": "none"}, "notes_on_the_results": {"notes": ["The gap with spin–orbit coupling is HSE06's, less the 0.05 eV that the coupling takes from the gap in r²SCAN on this structure."]}, "run_times": {"this_property": ["HSE06 single point with band energies (8 atoms, 128 k-points, bands at 4 k-points): 17 s on 16 vCPUs (AMD EPYC).", "r²SCAN+SOC single point with band energies (8 atoms, 128 k-points, with a search for the band edges over many further k-points): 8 s on 16 vCPUs (AMD EPYC).", "Together these used 6.7 vCPU-minutes.", "Of these, the runs added for a study of the band edges with spin–orbit coupling (methods run: r²SCAN+SOC) used 2.1 vCPU-minutes.", "A calculation may also rest on runs that weren't added for it."]}}